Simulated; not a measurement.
{"formula": "Li2ZnSiSe4", "space_group": "I-4", "property": "electric field gradients and quadrupole couplings", "method": {"name": "r²SCAN", "program": "dft", "known_error": "In our tests on 74 crystals, 83 quadrupole couplings of various elements lay typically 10% from the measured ones, and within 25% four times in five, though small ones can be far off."}, "notes": ["The gradients are for atoms at rest. Vzz is the tensor's principal value of largest size. A coupling is the size of eQVzz/h, for the isotope's tabulated quadrupole moment Q (Stone, IAEA, INDC(NDS)-0833, 2021). A site's number counts its element's sites in the structure's order.", "The remaining notes are on the crystal's structure and ground state.", "The gap in r²SCAN is typically 20 to 30% too narrow, by our tests."], "structure": {"cell": {"a": 5.859, "c": 10.593}, "sites": [["Li", "2a", 0, 0, 0], ["Li", "2c", 0, 0.5, 0.25], ["Zn", "2b", 0, 0, 0.5], ["Si", "2d", 0, 0.5, 0.75], ["Se", "8g", 0.2227, 0.2679, 0.6285]], "relaxed_in": "r²SCAN", "starting_structure": "a calculated one, made by putting other elements into a structure from the Materials Project or the Crystallography Open Database and relaxing it with the learned potential PET-OMat"}, "values": {"sites": {"Li1": {"Vzz_1e21_V_per_m2": 0.023, "asymmetry": 0.0, "isotope": "7Li", "quadrupole_coupling_size_MHz": 0.022, "highest_NQR_line_MHz": 0.011}, "Li2": {"Vzz_1e21_V_per_m2": 0.125, "asymmetry": 0.0, "isotope": "7Li", "quadrupole_coupling_size_MHz": 0.121, "highest_NQR_line_MHz": 0.061}, "Zn": {"Vzz_1e21_V_per_m2": 0.0}, "Si": {"Vzz_1e21_V_per_m2": 0.22, "asymmetry": 0.0}, "Se": {"Vzz_1e21_V_per_m2": 27.4, "asymmetry": 0.6}}}, "ground_state": {"method": "r²SCAN", "program": "dft", "energy_above_hull_meV_per_atom": 0, "magnetic_order": "none"}, "notes_on_the_results": {"notes": ["At Zn, Vzz is under 0.005 in size, and is counted as zero."]}, "run_times": {"this_property": ["r²SCAN single point with electric field gradients (8 atoms, 200 k-points): 8 s on 4 vCPUs (AMD EPYC)."]}}